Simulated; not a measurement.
{"property": "binding of a point defect to a dislocation", "host": "AlP", "host_structure": "zinc-blende", "dislocation": "30° Shockley partial", "burgers_vector": "1/6⟨112⟩, 2.24 Å long", "line": "⟨110⟩", "glide_plane": "{111}", "core": "Al core", "form": "glide set, with its core atoms paired along the line", "defect": "Cu in place of Al", "series": ["Substitutes for Al, and its vacancy, at the 30° Shockley partial (Al core) in AlP, by defect", "Cu in place of Al at the dislocations of AlP, by dislocation"], "definition": "The defect's energy in the perfect crystal less that at its best place found at the core, each over the same cell without it, so that a positive value means attraction. The defect is defined by the atoms added and removed, and may take any shape. The main value has the Fermi level 55% of the way up each method's own gap, which is about as near to the middle as the clean cores stay neutral in HSE06, and on each side the charge that HSE06 makes stable there, among those found. The cores' own bands keep their filling.", "cell": "A periodic cell of 576 atoms, 15.5 Å long along the line, has two straight dislocations of opposite sign, joined by a ribbon of intrinsic stacking fault. Each lies 19 Å from the nearest other, and the cell was strained to cancel its mean stress, except along the line. The two cores are chemically unlike, and can carry opposite charges, which shifts each one's electrostatic potential. One dislocation takes the defect.", "method": "Plane-wave PAW DFT in our DFT code, at 0 K, with no vibrations or spin–orbit coupling. Every run has a cutoff of 330 eV (the middle of its fade, and below the program's default for many elements) and Gaussian smearing of 0.01 eV. r²SCAN relaxed the structures, at its own lattice. The values in HSE06 and a dielectric-dependent r²SCAN hybrid (13.6% exact exchange, which is 1/ε∞ in r²SCAN) are single points on those. Each supercell's energy follows our DFT code's search for lower electronic states, magnetic ones included. The reference is a perfect supercell of 576 atoms with the same length along the line. Forces are under 0.02 eV/Å, at the k-point (¼, ¼, ¼). Charged cells have Kumagai and Oba's correction, with r²SCAN's static permittivity (a mean of 9.5), and the two cells are aligned by the potential at the atoms farthest from the cores. A charge counts only where our own test finds its carriers bound to the defect, and not spread through the cell or along a core. A carrier that only a hybrid's own relaxation would trap is missed.", "search": "At the core the learned potential PET-MAD made 62 relaxations, from unlike sites and from random leaps. At each charge of the main search another learned potential relaxed 42 starts. DFT relaxed 31 structures: the lowest of those and some sites picked for their strain or bonding, and at other charges its own lowest and some with a bond opened, and some for their likeness to the crystal's best. The perfect crystal was searched likewise, with 7 in DFT.", "known_errors": "This kind of calculation missed its small check against measurements. In Si, r²SCAN binds neutral O 44% and neutral B 90% more strongly than measured, and neutral Au 53% more weakly, though measurements average over sites. A weaker check of sites, mostly against images of nitride alloys, passed with 9 of 10: in eight cases in GaN, AlN and diamond (four from one experiment) r²SCAN puts the solute on the observed side of the core, as its size alone would, and in GaN it picks the dislocation that gathers more Al, but not the one that gathers more Mg. Binding energies in other hosts, and the charge levels, are unchecked. In 15 repeats, a cell with 1.8 times the atoms changed r²SCAN's binding by 0.025 eV (3%) on average, and by up to 0.08 eV (20%) for a charged dopant in GaAs. In 5, a longer line changed it by 0.016 eV (1%) on average. In 29 random cases, two searches from different seeds, one twice as wide and neither with exchanges of atoms, gave main values within 0.05 eV in 25. For a vacancy and an interstitial in SiC they differed by 0.6 and 0.7 eV (19 and 66%). In 6 cases the energy at some charge differed by over 0.1 eV, so the other charges and the levels are less sure. On 67 bindings in 14 semiconductors, r²SCAN in VASP differed by 0.024 eV (2%) on average, and at most by 0.18 eV (43%), for Cu in InP. That leaves out five in which VASP ended in another spin state, and those in which it gave no value. In 58 tests of r²SCAN, PBEsol and RPBE on small cells, these settings gave forces within 0.5% of those at 600 eV with the default cores.", "doubts": ["Some of these results are doubtful; see the notes after them."], "charge": {"at_the_core": 0, "in_the_perfect_crystal": -1}, "binding_energy_eV": {"r²SCAN": 1.87, "HSE06": 2.07, "dielectric-dependent r²SCAN hybrid": 2.02}, "agreement": "All find attraction. They span 0.20 eV, or 10% of their mean size.", "by_charge": {"+3": {"r²SCAN at the core": "3 P at 2.21–2.27 Å, 1.0 μB, but not stable while the clean core is neutral, so the core itself may hold these carriers", "r²SCAN in the perfect crystal": "not calculated"}, "+2": {"r²SCAN at the core": "3 P at 2.22–2.27 Å, 0.0 μB, but not stable while the clean core is neutral, so the core itself may hold these carriers", "r²SCAN in the perfect crystal": "leaves holes in a band"}, "+1": {"r²SCAN at the core": "3 P at 2.22–2.24 Å, 1.0 μB, but not stable while the clean core is neutral, so the core itself may hold these carriers", "r²SCAN in the perfect crystal": "4 P at 2.31–2.32 Å, 3.0 μB"}, "0": {"r²SCAN at the core": "3 P at 2.22–2.23 Å, 0.0 μB", "r²SCAN in the perfect crystal": "4 P at 2.31–2.32 Å, 2.0 μB", "binding_eV": {"r²SCAN": 2.39, "HSE06": 2.69}}, "−1": {"r²SCAN at the core": "4 P at 2.30–2.32 Å, 1.0 μB, and metastable, as freeing carriers to a band gains 0.64 eV", "r²SCAN in the perfect crystal": "4 P at 2.31 Å, 1.0 μB"}, "−2": {"r²SCAN at the core": "4 P at 2.29–2.37 Å, 0.0 μB, but not stable while the clean core is neutral, so the core itself may hold these carriers", "r²SCAN in the perfect crystal": "4 P at 2.30 Å, 0.0 μB"}}, "charge_levels": {"about": "Transitions between the charges that count, in eV above the perfect crystal's valence edge, so with no shallow, hydrogen-like ones. HSE06 has only the charges that r²SCAN makes stable, or nearly so, in or near its gap, at the core or in the crystal. The core's are given only within the window in which the clean core stays neutral, as judged by the clean array's bands and by opening a bond to trap two carriers. Here it's narrowed by a deeper trap, which separate runs found by relaxing a guest's charged form without the guest.", "r²SCAN": {"crystal's_gap": 1.92, "in_the_perfect_crystal": {"+1/0": 0.1, "0/−1": 0.54, "−1/−2": 1.17}, "window": [1.04, 1.85], "at_the_core": "none found", "binding_eV_with_the_Fermi_level_at_the_window's_ends": [1.89, 0.4]}, "HSE06": {"crystal's_gap": 2.28, "in_the_perfect_crystal": {"+1/0": 0.16, "0/−1": 0.63, "−1/−2": 1.35}, "window": [1.26, 2.28], "at_the_core": "none found", "binding_eV_with_the_Fermi_level_at_the_window's_ends": [2.06, 0.12]}}, "by_place": {"about": "r²SCAN's binding at each unlike place that it relaxed, with the charge 0 there and in the perfect crystal. It leaves out 1 where the defect didn't hold that charge or the other dislocation changed, which may be lower.", "columns": ["x from the core's middle (Å)", "y", "the clean site's volume (% over the crystal's)", "nearest atoms", "binding (eV)"], "rows": [[0.1, 0.6, 4.0, "3 P at 2.22–2.23 Å, with 0 μB, for 2 in the crystal", 2.39], [0.1, 0.6, 3.0, "3 P at 2.22–2.23 Å, with 0 μB, for 2 in the crystal", 2.38], [-3.1, 0.6, -0.7, "3 P at 2.23–2.27 Å, with 0 μB, for 2 in the crystal", 1.91], [-1.0, 3.6, -4.9, "4 P at 2.27–2.30 Å, with 0 μB, for 2 in the crystal", 1.44], [-1.6, -2.8, 2.1, "4 P at 2.29–2.36 Å, with 0 μB, for 2 in the crystal", 1.29], [1.8, -2.9, 4.5, "4 P at 2.31–2.35 Å, with 0 μB, for 2 in the crystal", 1.27]]}, "structures_in_r²SCAN": {"about": "Of the main states. Atoms are given in Å from the guest, with z along the line, and at the core y normal to {111}. The crystal's nearest neighbours are 2.37 Å apart. A Löwdin charge depends on its basis, and suits only a comparison of the two places.", "clean_core": {"period_ang": 7.75, "in_7.75_ang_of_line": {"rings_of_3_4_5_or_7_atoms": {"5": 3}, "atoms_without_their_four_usual_neighbours": {"Al bonded to 1 Al and 3 P": 2}}, "shortest_and_longest_bonds_ang": {"Al–P": [2.32, 2.46], "Al–Al": [2.59, 2.59]}, "least_and_greatest_bond_angle_deg": [87, 127]}, "at_the_core": {"ang_from_the_core's_middle": 0.6, "side": "the extra half-plane's (compressed)", "clean_site's_Voronoi_volume_percent_over_the_crystal's": 4.0, "clean_site's_neighbours": {"Al": 1, "P": 3}, "electron's_potential_energy_at_the_clean_site_over_the_far_atoms'_eV": 0.92, "nearest_atoms": "3 P at 2.22–2.23 Å", "ang_off_its_site": 0.54, "host_atoms_that_moved_over_0.3_bonds": 0, "Lowdin_charge_e": 0.7, "moment_added_to_the_cell_muB": 0.0, "atoms": ["Cu 0.00 0.00 0.00", "P -1.93 -1.01 0.41", "P 0.00 2.22 -0.03", "P 1.89 -1.04 -0.58", "Al 3.05 -0.24 1.31", "Al -3.02 -0.23 -1.57", "Al -0.09 -0.01 3.57", "Al 2.17 2.99 -0.25", "Al -1.13 3.02 1.83", "Al -1.08 2.98 -1.92", "Al -1.78 -3.34 0.62", "Al 1.72 -3.36 -0.88", "Al -3.19 -0.25 2.20", "Al 3.12 -0.25 -2.38", "P 1.95 -1.04 3.29", "P -1.92 -0.99 -3.55", "P 3.27 2.13 1.65"]}, "in_the_perfect_crystal": {"nearest_atoms": "4 P at 2.31 Å", "ang_off_its_site": 0.01, "host_atoms_that_moved_over_0.3_bonds": 0, "Lowdin_charge_e": 0.86, "moment_added_to_the_cell_muB": 1.0, "guest's_Hirshfeld_moment_muB": 0.32, "charge_correction_eV": 0.08, "atoms": ["Cu 0.00 0.00 0.00", "P 1.06 -0.84 -1.88", "P -2.19 -0.75 -0.07", "P -0.04 2.31 0.05", "P 1.14 -0.75 1.87", "Al 3.28 -0.04 -1.90", "Al -3.31 0.01 1.87", "Al 2.17 3.12 0.03", "Al 0.04 0.00 3.81", "Al -2.22 -3.10 -0.03", "Al 1.13 -3.10 1.91", "Al -1.12 3.13 -1.88", "Al 0.00 -0.04 -3.82", "Al 3.34 -0.02 1.96", "Al -1.11 3.18 1.92", "Al 1.12 -3.17 -1.96", "Al -3.37 -0.01 -1.94"]}}, "notes_on_the_results": {"doubts": ["In HSE06 the clean cell would itself take up charge at that Fermi level, so the neutral line isn't the true reference there."]}, "run_times": ["r²SCAN relaxation of the host alone in the dipole's cell, with a search for lower electronic states, in our DFT code (576 atoms): 26 s on one H100.", "a search of a defect's sites and shapes, with the learned potential PET-MAD, 2 runs (576 atoms): 201 to 583 s each on 16 vCPUs (AMD EPYC).", "r²SCAN relaxation of the defect in the dipole's cell, with a search for lower electronic states, in our DFT code, 31 runs (576 atoms): 42 to 141 s each on one H100.", "relaxations with a learned potential, and not DFT, 11 runs (576 atoms): 3 to 12 s each on one shared H100.", "r²SCAN relaxation of the host after the guest has left, in the dipole's cell, with a search for lower electronic states, in our DFT code, 2 runs (576 atoms): 42 to 48 s each on one H100.", "HSE06 single point of the defect in the dipole's cell, with a search for lower electronic states, in our DFT code, 5 runs (576 atoms): 58 to 67 s each on one H100.", "HSE06 single point of the host alone in the dipole's cell, with a search for lower electronic states, in our DFT code (576 atoms): 45 s on one H100.", "r²SCAN relaxation of carriers that the clean core traps, in the dipole's cell, with a search for lower electronic states, in our DFT code, 2 runs (576 atoms): 24 to 43 s each on one H100.", "HSE06 single point of carriers that the clean core traps, in the dipole's cell, with a search for lower electronic states, in our DFT code (576 atoms): 45 s on one H100.", "dielectric-dependent r²SCAN hybrid single point of the defect in the dipole's cell, with a search for lower electronic states, in our DFT code (576 atoms): 76 s on one H100.", "dielectric-dependent r²SCAN hybrid single point of the host alone in the dipole's cell, with a search for lower electronic states, in our DFT code (576 atoms): 65 s on one H100.", "r²SCAN relaxation of the host alone in the perfect supercell, with a search for lower electronic states, in our DFT code (576 atoms): 24 s on one H100.", "r²SCAN relaxation of the defect in the perfect supercell, with a search for lower electronic states, in our DFT code, 7 runs (576 atoms): 38 to 416 s each on one H100.", "HSE06 single point of the defect in the perfect supercell, with a search for lower electronic states, in our DFT code, 4 runs (576 atoms): 59 to 96 s each on one H100.", "HSE06 single point of the host alone in the perfect supercell, with a search for lower electronic states, in our DFT code (576 atoms): 44 s on one H100.", "dielectric-dependent r²SCAN hybrid single point of the defect in the perfect supercell, with a search for lower electronic states, in our DFT code (576 atoms): 129 s on one H100.", "dielectric-dependent r²SCAN hybrid single point of the host alone in the perfect supercell, with a search for lower electronic states, in our DFT code (576 atoms): 68 s on one H100."]}